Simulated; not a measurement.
{"formula": "GeVO4", "space_group": "I4_1md", "property": "orbital make-up of the electronic states", "method": {"name": "r²SCAN+U (U = 1 eV on V), with Löwdin's projections of the states", "program": "our DFT code", "known_error": "In our tests on eleven compounds of Cr to Ni, VASP's U, which acts on other orbitals than our DFT code's, gave the d states 1 to 9 points more of the valence edge, in one made the lowest empty state another band's, and moved the d states' centre up by up to 0.4 eV and the anion's p down by up to 0.6 in the five where those were compared, while another choice of orbitals often changes a share by 10 to 60% of itself."}, "notes": ["Our DFT code projects the states on free atoms' orbitals, made orthogonal by Löwdin's method, and our own script averages over energy, so counts and shares are approximate.", "A shell's centre is the mean energy of the middle 80% of its filled states, over all its element's atoms, and its marks are the means around their 10% and 90% points. Its count includes its share of the bonds, so a formally empty shell has one too.", "What a shell has below the lowest energy that is counted, as in the 2s bands of N, O and F, is left out, so its count can be short.", "Energies are from the valence-band top, and states are counted down to −12 eV, or −17 for Ge 4s. A shell may have gaps between its marks, so its centre is a mean and needn't be a level. Weight in a distant band can pull a mark far out, and the centre too.", "The U lowers the filled states of the shell that it acts on and raises the empty ones, so these figures depend on its size.", "The shares of the highest filled and the lowest empty state are means over any states that are degenerate with them. Those within 0.3 eV can differ, since a flatter band nearby can outweigh that state.", "The rest of the states lies in shells that aren't named, such as most elements' outer s, or in no orbital, as between the atoms. Most metals' empty p shells aren't projected on, so their neighbours' counts and shares take in part of that weight.", "The remaining notes are on the crystal's structure and ground state.", "r²SCAN+U can choose the wrong magnetic order, or give one to a crystal that really has none.", "A U can give moments to a compound with one d electron that really has none, as it does the metal SrVO₃, and VO₂, whose ions really pair."], "caution": "The crystal's structure or ground state is in some doubt; see the notes after the results.", "structure": {"cell": {"a": 6.237, "c": 5.897}, "sites": [["Ge", "4a", 0, 0, 0], ["V", "4a", 0, 0, 0.4977], ["O", "8b", 0, 0.1944, 0.2452], ["O", "8b", 0, 0.1993, 0.7611]], "relaxed_in": "r²SCAN+U (U = 1 eV on V)", "starting_structure": "a calculated one from the Alexandria database"}, "values": {"filled_shells": {"Ge 4s": {"electrons_per_atom": 0.6, "centre_eV": -8.21, "lower_mark_eV": -9.5, "upper_mark_eV": -4.3}, "Ge 4p": {"electrons_per_atom": 0.9, "centre_eV": -5.41, "lower_mark_eV": -7.1, "upper_mark_eV": -3.1}, "V 3d": {"electrons_per_atom": 2.9, "centre_eV": -2.91, "lower_mark_eV": -6.0, "upper_mark_eV": -0.2}, "O 2p": {"electrons_per_atom": 4.9, "centre_eV": -3.34, "lower_mark_eV": -6.5, "upper_mark_eV": -1.2}}, "shares_within_0.3_eV_of_the_valence_band_top_percent": {"V 3d": 74, "O 2p": 21, "Ge 4s": 2, "Ge 4p": 2, "the rest": 1}, "shares_within_0.3_eV_of_the_conduction_band_bottom_percent": {"V 3d": 82, "O 2p": 15, "Ge 4p": 1, "the rest": 2}, "shares_of_the_highest_filled_state_percent": {"V 3d": 76, "O 2p": 20, "Ge 4p": 2, "Ge 4s": 1, "the rest": 1}, "shares_of_the_lowest_empty_state_percent": {"V 3d": 86, "O 2p": 12, "the rest": 2}}, "ground_state": {"method": "r²SCAN+U", "program": "our DFT code", "energy_above_hull_meV_per_atom": 0, "magnetic_order": "antiferromagnetic"}, "notes_on_the_results": {"notes": ["The remaining notes are on the crystal's structure and ground state.", "The electrons with a U may settle in several states, and this is the lowest that a search found in this cell."]}, "run_times": {"this_property": ["Our DFT code, r²SCAN+U single point with density of states (24 atoms, 75 k-points, 847-point k-mesh for the density of states, spin-polarised): 82 s on 16 vCPUs (AMD EPYC)."]}}